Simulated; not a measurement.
{"material": "amorphous Ge₄₁S₅₉", "family": "infrared chalcogenide glasses", "design": {"base": "S", "second": "Ge", "second_percent": 41, "third": null, "third_percent": 0, "fourth": null, "fourth_percent": 0}, "nominal_atomic_percent": {"Ge": 41.0, "S": 59.0}, "method": "One cell of this glass, which learned potentials quenched from the melt and DFT then relaxed. One cell's values scatter about the glass's. The melts were cooled under a load, which was chosen to bring six trial glasses near their measured densities. So fast a quench leaves more disorder than a real glass has, and the composition may really crystallise or unmix. VASP then calculated the cells in r²SCAN+rVV10 at one k-point, without spin. A learned potential proposes how the ions follow a strain or a field, and directions in which it slides are pinned. That can leave one cell's modulus a fifth too high. The moduli are Voigt's averages, an upper bound. Neighbours are counted within 0.4 Å of the sum of their covalent radii but not across four-membered rings, and their means are over the atoms. The mean bond length averages each kind of bond's median. The formation energy is from the elements' crystals and molecules, with no correction. The electrons' responses are plain r²SCAN's. The spectrum is of independent electrons on a finer mesh, with the empty bands raised by HSE06's shift. Tauc's line is fitted where α is 100,000 to 400,000 per cm. The index is at 1550 nm, from that spectrum alone. The index leaves out the defects' absorption, below the Tauc gap or under 0.25 eV in r²SCAN. A nearly gapless cell's index can be a fifth from the others'.", "check_against_measurements": {"summary": "Against measurements on chalcogenide films and glasses, this method's mean error, and its root-mean-square error in a change, were: density 3% low and 4% (32 cases, and 1 with no value); Young's modulus 14% low and 20% (32 cases); index 7% high and 11% (18 cases); dielectric constant κ 4% high and 24% (8 cases, and 2 with no value); Tauc gap 22% low and 29% (27 cases). Over amorphous materials of all sorts, they were 1% high and 2% for 50 bond lengths, and 1% high and 13% for 53 coordination numbers. Between like materials the Tauc gap did no better than predicting no change. There were too few cases to judge dielectric constant κ. No formation energy or thermal conductivity was compared.", "properties": {"density": {"bar": "met", "least_change_taken_as_resolved": "10%"}, "Young's modulus": {"bar": "missed, with an error in a change of 20%, against a bar of 13% and 44% for predicting no change", "least_change_taken_as_resolved": "22%"}, "refractive index": {"bar": "missed, with an error in a change of 11%, against a bar of 3.5% and 22% for predicting no change", "least_change_taken_as_resolved": "13%"}, "mean bond length": {"bar": "missed, with an error in a change of 2.7% among films, against a bar of 2% and 22% for predicting no change", "least_change_taken_as_resolved": "4%"}, "mean coordination number": {"bar": "missed, with an error in a change of 13% (15% among films), against a bar of 10% and 69% for predicting no change", "least_change_taken_as_resolved": "17%"}}, "failed": {"Tauc gap, between like materials": "an error in a change of 29%, against a bar of 9% and 24% for predicting no change"}}, "atoms_in_the_cell": {"Ge": 41, "S": 59}, "density_g_per_cm3": 3.069, "youngs_modulus_gpa": 20.018, "mean_coordination": 2.76, "mean_bond_length_angstrom": 2.281, "formation_energy_ev_per_atom": -0.241, "bulk_modulus_gpa": 14.904, "shear_modulus_gpa": 7.843, "failures": [], "structure_from_the_learned_potential": {"cubic_cell_side_angstrom": 13.743, "positions_angstrom": {"Ge": [[5.491, 6.956, 6.808], [8.817, 3.906, 12.788], [1.538, 6.265, 12.641], [5.891, 3.585, 6.348], [7.098, 10.422, 13.569], [4.512, 1.428, 4.16], [3.656, 11.988, 3.359], [7.575, 6.676, 5.195], [6.364, 10.086, 2.245], [8.852, 7.24, 13.17], [1.362, 12.736, 9.773], [7.366, 0.637, 5.39], [4.371, 12.654, 11.634], [0.399, 1.602, 7.622], [9.282, 4.024, 7.359], [5.775, 2.278, 12.105], [7.851, 12.214, 10.166], [12.416, 4.619, 7.655], [11.825, 12.151, 1.916], [10.663, 0.876, 3.989], [2.865, 4.126, 13.025], [12.848, 13.636, 4.677], [10.678, 6.392, 9.747], [1.024, 4.643, 1.999], [9.829, 7.461, 6.062], [3.0, 7.233, 7.014], [2.119, 6.489, 4.793], [12.208, 12.655, 7.832], [6.401, 12.059, 5.135], [10.491, 9.701, 8.691], [2.498, 8.722, 12.05], [11.319, 3.68, 1.521], [9.336, 13.616, 0.704], [8.779, 6.031, 1.606], [3.52, 0.982, 0.474], [2.004, 10.304, 5.375], [7.317, 9.829, 8.175], [11.15, 10.126, 13.204], [0.519, 6.891, 9.592], [3.635, 8.514, 3.22], [13.455, 10.461, 12.084]], "S": [[7.967, 2.225, 11.616], [13.629, 5.561, 11.205], [0.679, 9.078, 10.374], [5.667, 1.515, 0.435], [11.845, 11.944, 5.767], [9.873, 12.642, 3.031], [4.853, 4.278, 11.91], [13.363, 2.861, 1.776], [8.558, 9.805, 10.073], [6.026, 11.12, 11.592], [9.502, 1.227, 5.821], [5.907, 12.351, 2.727], [0.721, 3.793, 7.594], [4.28, 13.248, 5.408], [4.235, 9.421, 1.337], [7.385, 7.134, 2.937], [8.528, 5.721, 11.507], [6.977, 8.316, 12.776], [1.092, 9.766, 13.635], [2.038, 9.174, 7.355], [5.036, 0.776, 10.608], [11.005, 3.567, 13.048], [12.802, 6.863, 7.876], [11.68, 9.973, 1.63], [6.588, 1.803, 3.557], [5.818, 8.292, 8.599], [2.581, 6.267, 9.019], [5.537, 4.993, 7.991], [6.533, 1.684, 7.244], [2.15, 1.971, 12.787], [13.688, 12.633, 11.482], [3.219, 11.564, 10.07], [1.394, 8.463, 3.757], [11.152, 4.364, 5.898], [10.679, 11.947, 9.205], [12.067, 1.103, 8.157], [7.71, 4.168, 0.95], [9.834, 2.254, 2.437], [0.716, 4.881, 4.197], [4.381, 9.824, 4.863], [0.883, 0.892, 5.535], [10.849, 5.679, 2.419], [11.613, 13.485, 0.187], [4.068, 6.394, 3.641], [0.486, 11.769, 7.999], [6.565, 11.895, 8.195], [0.002, 12.62, 2.912], [2.892, 0.875, 2.649], [1.866, 1.101, 9.215], [9.187, 11.39, 13.141], [9.027, 6.406, 8.008], [3.142, 4.128, 1.525], [7.656, 4.408, 5.155], [3.349, 12.58, 13.597], [3.906, 3.248, 5.299], [0.376, 6.401, 0.856], [10.844, 8.039, 12.557], [8.978, 9.693, 6.654], [11.157, 4.068, 9.406]]}}, "structure_relaxed_by_dft": {"cubic_cell_side_angstrom": 13.812, "positions_angstrom": {"Ge": [[5.571, 7.065, 6.681], [8.901, 3.919, 12.947], [1.537, 6.176, 12.575], [5.989, 3.686, 6.313], [7.08, 10.449, 13.705], [4.576, 1.487, 4.195], [3.682, 12.145, 3.386], [7.714, 6.775, 5.19], [6.288, 10.172, 2.258], [9.035, 7.328, 13.239], [1.305, 13.034, 9.984], [7.403, 0.649, 5.495], [4.339, 12.681, 11.78], [0.446, 1.527, 7.594], [9.293, 4.119, 7.445], [5.841, 2.259, 12.24], [7.771, 12.224, 10.401], [12.429, 4.507, 7.537], [11.771, 12.128, 1.998], [10.713, 0.817, 4.129], [2.942, 4.146, 13.116], [12.898, 13.57, 4.764], [11.028, 6.37, 9.754], [0.987, 4.634, 1.943], [9.921, 7.564, 6.205], [3.047, 7.221, 6.898], [2.159, 6.581, 4.66], [12.277, 12.652, 7.979], [6.42, 12.148, 5.171], [10.532, 9.813, 8.865], [2.155, 8.785, 11.849], [11.397, 3.616, 1.623], [9.239, 13.676, 0.876], [8.972, 6.125, 1.62], [3.56, 1.011, 0.518], [1.986, 10.359, 5.459], [7.357, 9.948, 8.224], [11.242, 10.398, 13.215], [0.733, 6.558, 9.497], [3.594, 8.685, 3.148], [13.288, 10.885, 11.612]], "S": [[8.037, 2.227, 11.768], [0.23, 5.029, 11.028], [0.387, 8.562, 10.294], [5.715, 1.544, 0.519], [11.929, 11.894, 5.909], [9.863, 12.665, 3.194], [4.938, 4.274, 12.017], [13.44, 2.792, 1.894], [8.515, 9.825, 10.176], [5.92, 11.061, 11.714], [9.545, 1.14, 5.986], [5.96, 12.469, 2.754], [0.664, 3.71, 7.361], [4.324, 13.377, 5.46], [4.161, 9.645, 1.286], [7.67, 7.366, 2.945], [8.737, 5.725, 11.64], [7.057, 8.301, 12.991], [0.825, 10.048, 13.282], [2.03, 9.115, 7.372], [5.097, 0.72, 10.763], [11.061, 3.417, 13.229], [12.934, 6.687, 7.856], [11.561, 9.985, 1.644], [6.684, 1.8, 3.619], [5.744, 8.485, 8.45], [2.744, 5.96, 8.734], [5.744, 5.136, 7.936], [6.525, 1.767, 7.282], [2.217, 1.994, 12.871], [13.797, 13.254, 11.696], [3.099, 11.694, 10.232], [1.375, 8.579, 3.727], [11.062, 4.378, 5.849], [10.635, 12.082, 9.307], [12.185, 1.055, 8.17], [7.83, 4.259, 1.052], [9.884, 2.301, 2.676], [0.754, 4.956, 4.15], [4.355, 9.928, 4.85], [0.94, 0.633, 5.583], [11.01, 5.666, 2.457], [11.531, 13.596, 0.373], [4.095, 6.563, 3.467], [0.454, 11.763, 8.335], [6.621, 12.02, 8.314], [13.728, 12.541, 2.984], [2.931, 0.949, 2.704], [2.036, 1.145, 9.084], [9.064, 11.509, 13.331], [9.19, 6.521, 8.169], [3.136, 4.151, 1.568], [7.722, 4.49, 5.074], [3.349, 12.671, 13.767], [3.998, 3.357, 5.276], [0.264, 6.279, 0.69], [10.894, 8.255, 12.491], [9.026, 9.811, 6.732], [11.235, 3.977, 9.345]]}}, "run_times": ["melt and quench on a learned NEP in LAMMPS, and an anneal on PET-MAD-S 1.6, 6 runs (100 atoms): 898 to 923 s each on 4 vCPUs (AMD EPYC).", "r²SCAN+rVV10 relaxation in VASP, 6 runs (100 atoms): 330 to 1,461 s each on 16 vCPUs (AMD EPYC, Intel Xeon).", "r²SCAN response to a field in VASP, 4 runs (100 atoms): 911 to 4,341 s each on 16 vCPUs (AMD EPYC, Intel Xeon).", "r²SCAN+rVV10 force constants in VASP, 4 runs (100 atoms): 446 to 691 s each on 16 vCPUs (AMD EPYC, Intel Xeon).", "r²SCAN+rVV10 elastic constants in VASP, 6 runs (100 atoms): 652 to 1,124 s each on 16 vCPUs (AMD EPYC, Intel Xeon).", "HSE06 levels in VASP, 4 runs (100 atoms): 106 to 166 s each on 16 vCPUs (AMD EPYC, Intel Xeon).", "r²SCAN optical spectrum in VASP, 4 runs (100 atoms): 377 to 471 s each on 16 vCPUs (Intel Xeon)."]}